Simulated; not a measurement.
{"formula": "Na3GaAs2", "space_group": "Ibam", "property": "band gap under pressure", "method": {"name": "r²SCAN+rVV10, from cells of slightly less and more volume with the shape and atoms relaxed, at 0 K", "program": "dft", "known_error": "In our tests of r²SCAN on nine mostly stiff crystals without moments, the gap's dE/d ln V was on average 1.0 eV from the measured one and its dE/dP 7 meV per GPa, though a soft crystal's error per GPa can be many times that."}, "notes": ["The remaining notes are on the crystal's structure and ground state.", "The gap in r²SCAN+rVV10 is typically 20 to 30% too narrow, by our tests."], "caution": "Some of these results are doubtful; see the notes after them.", "structure": {"cell": {"a": 6.673, "b": 13.522, "c": 6.302}, "sites": [["Na", "4a", 0, 0, 0.25], ["Na", "8j", 0.2069, 0.3168, 0], ["Ga", "4b", 0.5, 0, 0.25], ["As", "8j", 0.2045, 0.6056, 0]], "relaxed_in": "r²SCAN+rVV10", "starting_structure": "a calculated one, made by putting other elements into a structure from the Materials Project or the Crystallography Open Database and relaxing it with the learned potential PET-OMat"}, "values": {"gap_slope_with_pressure_meV_per_GPa": null, "gap_slope_with_log_volume_eV": null, "least_direct_gap_slope_with_log_volume_eV": null, "hydrostatic_bulk_modulus_GPa": 15.3}, "ground_state": {"method": "r²SCAN+rVV10", "program": "dft", "energy_above_hull_meV_per_atom": 3, "band_gap_eV": 1.2, "magnetic_order": "none"}, "notes_on_the_results": {"notes": ["With 2% less and more volume (steps of 0.02 in ln V), and the shape and atoms relaxed, the pressure changes by +0.27 and −0.34 GPa, which is a bulk modulus of 15.3 GPa. Each 1% of volume changes a by 1.24%, b by −0.29% and c by 0.05%.", "The r²SCAN+rVV10 gap changes by −53 meV when squeezed and by −3 meV when stretched. Those make no single slope. The squeezed side alone gives a dE/d ln V of 2.67 eV and the stretched side −0.13, and neither counts as a result.", "The least direct gap changes by +15 meV when squeezed and by −33 meV when stretched. Those make no single slope. The squeezed side alone gives a dE/d ln V of −0.75 eV and the stretched side −1.64, and neither counts as a result.", "Its elastic constants give a hydrostatic bulk modulus of 14.5 GPa instead, so the modulus and any slopes are rough."]}, "run_times": {"this_property": ["r²SCAN+rVV10 relaxation in a fixed cell, 8 runs (12 atoms, 128 k-points): from 7 s (2 steps) to 16 s (3 steps) on 16 vCPUs (Intel Xeon), summing to 97 s.", "r²SCAN+rVV10 single point with band energies, 3 runs (12 atoms, 32 k-points): from 7 s (bands at 48 k-points) to 13 s (bands at 47 k-points) on 16 vCPUs (Intel Xeon), summing to 29 s.", "Together these used 34 vCPU-minutes."]}}